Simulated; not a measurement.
{"step": "(CH3)2NNH2* → CH3N(CH2)NH2* + H*", "covered_by": "F*, 12 in the cell, or 11.6 a nm²", "face": "Ir(111)", "about": "Part of a network of reactions for the thermal atomic layer deposition of Ir on itself. The slab was cut from the crystal at rev-vdW-DF2's lattice (a = 3.859 Å), and is 11.1 Å thick, with its lowest 67% of atoms held. In rev-vdW-DF2's tests of this slab with Cl, CO and an adatom, a finer k-mesh than the energies' moved an energy of adsorption by up to 0.02 eV (1.0%), a wider cell (where the site was the same) by 0.05 eV (2.3%), and more held layers by 0.06 eV (2.9%), where the percentages are of those energies' mean size.", "method": "Plane-wave PAW DFT in our DFT code. rev-vdW-DF2 made the structures and vibrations, from starts that learned potentials proposed, and r²SCAN+rVV10, optB88-vdW and RPBE are single points on those structures. optB88-vdW is close kin to rev-vdW-DF2, so their agreement shows little. RPBE has no dispersion, so it binds large fragments too weakly, to the slab and to each other. A star marks what is adsorbed. Energies are electronic, with no zero-point energy unless they say so. PET-MAD ran with D3 dispersion. The slab is Ir96, with its lowest 64 atoms held, in a cell of 1.03 nm² by 30 Å, with a dipole correction. Its k-mesh is 2×2 shifted for structures and 3×3 shifted for energies, which are extrapolated from a Gaussian smearing of 0.2 eV. Each energy had a search for lower electronic states. rev-vdW-DF2's also tested for a magnet, and the other methods have spin only where it found one. In a bond or a structure the slab's atoms are marked (s) and the layer's (l), and z is from the slab's highest atom under the layer alone. Atoms count as bonded within 1.22 times the sum of their covalent radii plus 0.1 Å, and hollows of different stacking aren't told apart. Wavenumbers are with the slab held still, so by the reduced mass the stretch of a bond to one of its atoms is too low, by up to about half where that atom is much the lighter. The layer is held still too, so the stretch of a heavy atom's bond to one of its light atoms can be several times too low. The layer's copies are spectators, and whatever the equation names is added to them. Every structure has that same count, which stay whole on the slab but are arranged anew, and its energy is taken against the layer alone, as its own search arranged it, which needn't be the lowest way. What is added can squeeze the spectators into the rest of a small cell, which can cost more than on a wide face at this coverage. Only a metal atom that is added, bare or in a complex, may bond to spectators, and not if one of its ligands is their like. Any other bond to one counts as another species, and so as another step. Whether such a layer would form, or last at a process's temperature, isn't tested here. Each reactant and product is at its lowest found, in a cell of its own with the whole layer.", "the_layer_alone_in_rev-vdW-DF2": {"copies_by_their_bonds": {"F to 1 Ir": 12}}, "search": "The learned potential PET-MAD began 18 scans and 40 guesses with the bonds half made, tried tops in 64 further arrangements of the spectators, and refined the lowest. DFT tried 3 of its lowest paths, and a lower one may exist. Moves between sites, of the spectators too, are taken to be faster than the step.", "known_errors": ["Against 15 barriers of small molecules on Ru, Rh, Ir and NiAl, derived from measurements (three are those of functionals that match molecular beams, one of them RPBE), the mean absolute error was 0.41 eV (46% of the mean size) in rev-vdW-DF2, 0.50 (55%) in r²SCAN+rVV10, 0.35 (39%) in optB88-vdW and 0.16 (18%) in RPBE. On average rev-vdW-DF2 put the 7 from the gas 0.56 eV (77%) too low, the 5 splittings on the surface 0.29 eV (31%) too low and the 3 recombinations 0.28 eV (22%) too high. In rev-vdW-DF2, 29 differences between them of over 0.2 eV (0.87 on average) were 58% off, and 86% had the right sign. So rev-vdW-DF2 missed our pass mark (0.2 eV and 25%, with differences under 50% off and 85% right in sign). RPBE met it. Trends between faces are barely tested. No measured case had a halogen, a precursor or a large ligand, or was on Mo or a silicide.", "That check is of clean faces. Among spectators only two values were checked, water's binding among O on Ru and CO's barrier to burning among O on Rh (with 0.44 of a layer, against the measured 0.5), and the mean absolute error was 0.18 eV (20% of the mean size) in rev-vdW-DF2, 0.33 (37%) in r²SCAN+rVV10, 0.18 (21%) in optB88-vdW and 0.27 (30%) in RPBE. These are too few for a pass.", "A lower arrangement may exist. A fragment that is no step's reactant has seldom had such a start.", "Of 161 random states and tops on covered faces, a search twice as long from another seed found one lower by over 0.1 eV for 29 (18%), by 1.12 eV at most, and only a higher one for 25. It found one for 1 of the 2 that had none.", "In 14 random cases with no spin in the narrower cells, VASP's r²SCAN+rVV10 gave the saddles' heights over their two ends within 0.008 eV of this program's on average (1.0% of their mean size), and 0.04 eV at worst."], "outcome": "The top is a saddle that was converged on DFT's forces, with a negative curvature along its mode. DFT relaxations from its two sides gave the structures before and after it. Those could stop at 0.05 eV/Å, so either may be a shelf and no true minimum.", "top_above_the_reactants_eV": {"covered": {"rev-vdW-DF2": 0.36, "r²SCAN+rVV10": 0.32, "optB88-vdW": 0.48, "RPBE": 0.5, "range": "0.18 eV, 43% of their mean size (0.16 eV without RPBE)"}, "clean": {"rev-vdW-DF2": 0.74, "r²SCAN+rVV10": 0.77, "optB88-vdW": 0.8, "RPBE": 0.68}}, "top_above_the_free_molecule_eV": {"covered": {"rev-vdW-DF2": -3.57, "r²SCAN+rVV10": -4.15, "optB88-vdW": -3.54, "RPBE": -1.61, "range": "2.54 eV, 79% of their mean size (0.61 eV without RPBE)", "signs": "agree"}, "clean": {"rev-vdW-DF2": -1.11, "r²SCAN+rVV10": -1.43, "optB88-vdW": -1.03, "RPBE": 0.22}}, "rise_of_the_top_from_the_clean_face_eV": {"rev-vdW-DF2": -2.46, "r²SCAN+rVV10": -2.73, "optB88-vdW": -2.52, "RPBE": -1.82, "range": "0.91 eV, 38% of their mean size (0.27 eV without RPBE)", "signs": "agree"}, "rates": {"about": "By transition-state theory, at kT/h over the highest in free energy of the top and the two sides, with no tunnelling, diffusion or count of equivalent paths. Where two fragments meet, a constant is per site, and is to be multiplied by both coverages. The adsorbate's atoms vibrate harmonically on a rigid slab, with imaginary modes and those under 50 cm⁻¹ raised to that, which understates the entropy of what is loosely bound. They leave out the layer's own vibrations and the entropy of its arrangements. The products apart have no energy here, so no rise to them is counted.", "°C": [200, 300, 400], "forward": {"rev-vdW-DF2_zero_point_change_to_the_top_eV": -0.12, "rev-vdW-DF2_prefactor_over_the_top_at_300_°C_per_s": "4.3e+12", "log10_rate_constant_per_s": {"rev-vdW-DF2": [10.0, 10.5, 10.9], "r²SCAN+rVV10": [10.4, 10.8, 11.1], "optB88-vdW": [8.7, 9.5, 10.0], "RPBE": [8.6, 9.3, 9.8], "range": [1.8, 1.5, 1.3], "range_without_RPBE": [1.7, 1.3, 1.1]}}, "from_the_gas": {"about": "Of an ideal gas that is trapped at every collision, and then either leaves or takes this step, on 15 sites a nm². It assumes a free way to where the path begins, which may be a ready hole in the layer, so the real chance may be orders of magnitude lower.", "collisions_per_site_and_s_at_10_Pa": [10000.0, 9500.0, 8700.0], "log10_chance_per_collision_if_the_way_in_is_free": {"rev-vdW-DF2": [0.0, 0.0, 0.0], "r²SCAN+rVV10": [0.0, 0.0, 0.0], "optB88-vdW": [0.0, 0.0, 0.0], "RPBE": [0.0, 0.0, 0.0], "range": [0.0, 0.0, 0.0], "range_without_RPBE": [0.0, 0.0, 0.0]}}}, "in_rev-vdW-DF2": {"apart": {"(CH3)2NNH2*": "N to 1 Ir (×2)", "H*": "H to 1 Ir"}, "along_the_path": {"before": {"eV_against_the_top_on_the_structures_mesh": -0.37, "parting_C1–H3_Å": 1.12, "bonded": "N to 1 Ir (×2)"}, "top": {"eV_against_the_top_on_the_structures_mesh": 0.0, "parting_C1–H3_Å": 1.46, "bonded": "C to 1 Ir; H to 1 Ir; N to 1 Ir (×2)"}, "after": {"eV_against_the_top_on_the_structures_mesh": -0.13, "parting_C1–H3_Å": 1.98, "bonded": "C to 1 Ir; H to 1 Ir; N to 1 Ir (×2)"}}, "at_the_top": {"bonds_to_the_slab_Å": {"C1–Ir(s)": [2.22], "H3–Ir(s)": [1.63], "N5–Ir(s)": [2.25], "N10–Ir(s)": [2.09]}, "own_bonds_Å": {"C1–N5": 1.49, "N5–C6": 1.49, "N5–N10": 1.48}, "bader_charge_e": 0.72, "bader_charges_e": {"C1": 0.15, "N5": -0.61, "C6": 0.24, "N10": -0.69}, "work_function_eV": {"the_layer_alone": 8.29, "with_it": 6.49}, "wavenumbers_cm-1": "557i 156 193 216 245 273 355 374 413 482 586 698 753 801 877 910 979 1109 1118 1168 1205 1238 1286 1393 1402 1420 1437 1488 1981 2887 2943 3041 3048 3085 3089 3192", "to_the_nearest_spectators_Å": ["H12–F(l) 1.77", "H11–F(l) 2.00", "H3–F(l) 2.02"], "structure_Å": "C1 0.00 0.00 2.18; H2 -0.07 0.72 3.02; H3 0.46 1.23 1.54; H4 0.84 -0.68 2.38; N5 -1.26 -0.77 2.10; C6 -1.42 -1.65 3.30; H7 -2.37 -2.18 3.23; H8 -0.60 -2.38 3.28; H9 -1.37 -1.02 4.21; N10 -2.35 0.23 2.00; H11 -2.12 1.11 2.50; H12 -3.24 -0.22 2.34; Ir(s) 0.16 0.62 0.05; Ir(s) -1.21 -1.68 0.04; Ir(s) -2.57 0.61 -0.04; F(l) -4.01 -1.75 1.92; F(l) -1.25 2.82 1.94; F(l) 1.48 2.93 1.91"}}, "doubts": ["The barrier to getting through the layer from the gas has no estimate here, and may be what limits this step."], "run_times": ["a search for a fragment's layers with the learned potential PET-MAD (118 atoms): 2,085 s on 16 vCPUs (AMD EPYC).", "anneals by molecular dynamics, and relaxations with a learned potential, and not DFT (108 atoms): 127 s on one shared H100.", "relaxations with a learned potential, and not DFT (108 atoms): 1 s on one shared H100.", "rev-vdW-DF2 relaxation of a slab in our DFT code, 4 runs (108 atoms): 71 to 156 s each on 16 vCPUs (AMD EPYC).", "rev-vdW-DF2 single point on a slab in our DFT code, with a search for lower electronic states, 4 runs (108 to 120 atoms): 86 to 1,478 s each on 16 vCPUs (AMD EPYC, Intel Xeon).", "a search for a fragment's poses with the learned potential PET-MAD (108 atoms): 702 s on 16 vCPUs (AMD EPYC).", "a search for a step's saddles with the learned potential PET-MAD, 2 runs (108 to 120 atoms): 642 to 1,678 s each on 16 vCPUs (AMD EPYC, Intel Xeon).", "a search for a fragment's poses among spectators with the learned potential PET-MAD (120 atoms): 628 s on 16 vCPUs (AMD EPYC).", "rev-vdW-DF2 search for a saddle and its ends in our DFT code, with the learned potential PET-MAD choosing the steps (120 atoms): 1,740 s on 16 vCPUs (AMD EPYC).", "r²SCAN+rVV10 single point on a slab in our DFT code, with a search for lower electronic states, 2 runs (108 to 120 atoms): 528 to 534 s each on 16 vCPUs (AMD EPYC, Intel Xeon).", "optB88-vdW single point on a slab in our DFT code, with a search for lower electronic states, 2 runs (108 to 120 atoms): 103 to 230 s each on 16 vCPUs (AMD EPYC, Intel Xeon).", "RPBE single point on a slab in our DFT code, with a search for lower electronic states, 2 runs (108 to 120 atoms): 83 to 140 s each on 16 vCPUs (AMD EPYC, Intel Xeon).", "rev-vdW-DF2 force constants of an adsorbate by finite differences in our DFT code, 2 runs (120 atoms): 967 to 3,326 s each on 16 vCPUs (AMD EPYC, Intel Xeon)."]}